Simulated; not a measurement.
{"formula": "Cu2MnGeS4", "space_group": "Pmn2_1", "property": "surface energy and band edges", "of": {"face": "(1 1 0)", "termination": "MnS, with CuS at 0.40 Å beneath it as cut"}, "method": {"name": "r²SCAN on a slab, with HSE06 for the band edges that are marked so", "program": "dft", "known_error": "Magnets with a gap are untested, and on ten faces of other crystals ionisation energies were on average 0.8 eV too low in r²SCAN and 0.4 eV off in HSE06, and up to 1.7 and 1.1 too low."}, "notes": ["The slab was started in the crystal's magnetic order, and no other was tried at the face.", "The moments are sizes, for each element's outermost atoms, however deep those lie. Each is within a sphere whose radius is about 0.4 of its atom's shortest bond, so a change in that bond at the face changes the value by that alone.", "The cut breaks 6.5 Cu–S (2.30 to 2.31 Å) and 3.2 Mn–S (2.43 Å) bonds per nm², for the two new faces together.", "The slab's atoms weren't shaken in DFT, so any distortion that orders the orbitals at the face may have been missed. In our tests with a U on six faces whose ions have a choice of orbitals, shaking lowered two surface energies, by 12 and 23%.", "The slab is bare and stoichiometric. A learned potential (PET-OMat) chose its cut and starting positions, from which r²SCAN relaxed it, with its middle held. A reconstruction may have been missed.", "The remaining notes are on the crystal's structure and ground state.", "r²SCAN can choose the wrong magnetic order, or give one to a crystal that really has none."], "caution": "The crystal's structure or ground state is in some doubt; see the notes after the results.", "structure": {"cell": {"a": 7.569, "b": 6.468, "c": 6.216}, "sites": [["Cu", "4b", 0.2495, 0.1734, 0], ["Mn", "2a", 0, 0.3398, 0.4939], ["Ge", "2a", 0, 0.6732, 0.9934], ["S", "2a", 0, 0.3432, 0.8822], ["S", "2a", 0, 0.6865, 0.3552], ["S", "4b", 0.2385, 0.8403, 0.8668]], "relaxed_in": "r²SCAN", "starting_structure": "a calculated one from the Materials Project", "slab": {"atoms": 160, "thickness_A": 24.6, "surface_cell": {"a": 11.74, "b": 11.74, "gamma": 64.0}}}, "values": {"surface_energy_J_per_m2": 0.38, "ionisation_energy_eV": 5.11, "electron_affinity_eV": 3.97, "ionisation_energy_hse06_eV": 5.7, "electron_affinity_hse06_eV": 3.64, "gap_at_face_eV": 1.14, "tensile_surface_stress_averaged_over_directions_N_per_m": -0.4, "outer_atoms_move_out_from_slab_middle_A": {"S": 0.09, "Mn": -0.71}, "moment_within_spheres_of_topmost_atoms_μB": {"Mn": 4.12}, "their_moment_within_spheres_in_the_crystal_μB": {"Mn": 4.15}}, "ground_state": {"method": "r²SCAN", "program": "dft", "energy_above_hull_meV_per_atom": 0, "magnetic_order": "antiferromagnetic"}, "notes_on_the_results": {"notes": ["The remaining notes are on the crystal's structure and ground state.", "Without a U, the gap in r²SCAN of a compound with moments on an open d shell can be several times too narrow."]}, "run_times": {"this_property": ["The learned potential PET-OMat, first guess at the structure, which DFT may not use (32 atoms): 8 s on 4 vCPUs (AMD EPYC).", "The learned potential PET-OMat, screening and relaxations of candidate slabs, 5 runs: from 8 s (at most 96 atoms) to 6.4 min (at most 175 atoms, 6 faces) on 16 vCPUs (AMD EPYC), summing to 14 min.", "r²SCAN relaxation in a fixed cell, 6 runs (spin-polarised, cell with vacuum): from 47 s (64 atoms, 4 k-points, 4 steps) to 4.8 min (192 atoms, 2 k-points, 5 steps) on 16 vCPUs (AMD EPYC), summing to 15 min.", "r²SCAN single point, 12 runs (spin-polarised): from 24 s (32 atoms, 20 k-points) to 8.0 min (192 atoms, 4 k-points, cell with vacuum) on 16 vCPUs (AMD EPYC), summing to 29 min.", "r²SCAN single point with band energies, 4 runs (spin-polarised): from 17 s (32 atoms, 16 k-points, bands at 1 k-point) to 33 min (192 atoms, 4 k-points, bands at 14 k-points, cell with vacuum) on 16 vCPUs (AMD EPYC), summing to 58 min.", "HSE06 single point with band energies (32 atoms, 16 k-points, bands at 1 k-point, spin-polarised): 99 s on 32 vCPUs (AMD EPYC).", "HSE06 single point, 3 runs (spin-polarised, cell with vacuum): from 69 min (128 atoms, 1 k-point) to 3.1 h (96 atoms, 4 k-points) on 32 vCPUs, summing to 5.9 h.", "Together these used 222 vCPU-hours.", "These runs were for 3 cuts of its faces together."]}}